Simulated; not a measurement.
{"property": "energy of a planar fault in a random alloy", "host": "Cu", "host_structure": "fcc", "alloy": "Cu(1−x)Pt(x) at x = 0.083", "fault": "intrinsic stacking fault on (1 1 1)", "series": ["The intrinsic stacking fault on (1 1 1) in fcc Cu(1−x)Pt(x)", "The intrinsic stacking fault on (1 1 1) in fcc Cu with a guest on a twelfth of the sites of Cu"], "definition": "The energy is the excess over the same cell before it slips, for each unit of area. It's the mean over six planes, each slipped in turn, with no atoms changing places, and so with no segregation. The alloy is taken as random, in the host's structure, and needn't be stable so.", "method": "r²SCAN, with plane waves and PAW, in a leaning periodic cell of 72 atoms with no vacuum, and one fault in its 13 Å. The cell is a special quasirandom one of our own making, with as many guests in each plane, annealed so that their pairs, and the changes in those on slipping, are near a random alloy's. Its volume and atoms were relaxed. After each slip the atoms and the cell's height relaxed again. The plane waves faded out smoothly about a cutoff of 570 eV, with Gaussian smearing of 0.2 eV, and energies are taken to zero width. It was relaxed on 3×3×2 k-points, and its energy is on 6×6×4. The DFT code's search for lower electronic states ran on each final structure, on the coarser mesh, and included magnetic ones. PBEsol and RPBE repeated every slip as single points on r²SCAN's structures, at 360 and 360 eV. The structures were scaled by 0.997 for PBEsol and 1.027 for RPBE, which brings the pure host to that functional's own volume. There is no spin–orbit coupling, and no vibration or temperature. r²SCAN took 3 such cells, from different seeds, and the energy is their mean. The other methods took the first alone, and add r²SCAN's change from that to the mean. The details below are the first's.", "known_errors": "The changes from the pure host missed their check against six measured alloys, of Cu, Ag, Ni and Ge. All fell, as measured, but five fell too far, and the median error was 91% (19 mJ/m²). In Cu that can take the energy below zero, where the measured ones stay positive. The one semiconductor was GeSi, whose measured change is within its own error. Real alloys needn't be random. Denser k-meshes moved three metallic alloys' energies by about 2 mJ/m² or less, which is up to a third of a small one. Six pure metals in this short cell were within 3 mJ/m² of their own records, which is 16% for Ag. Dilute cells from different seeds can be alike, and then understate the error. ", "fault_energy_mJ_per_m2": {"r2SCAN": 64.4, "PBEsol": 61.1, "RPBE": 52.6}, "agreement": "The methods agree on the sign. They span 11.8, or 20% of their mean size.", "by_cell_r2SCAN_mJ_per_m2": [66.7, 62.2, 64.3], "by_slip_mJ_per_m2": {"r2SCAN": [53.7, 62.2, 32.6, 120, 65.1, 66.9], "PBEsol": [50.8, 59.7, 34.3, 111, 61.5, 62.9], "RPBE": [46.3, 52.4, 28.3, 95.8, 52.9, 53.5]}, "standard_deviation_of_single_slips_r2SCAN_mJ_per_m2": 28.8, "at_the_fault_r2SCAN": {"on_the_coarser_mesh_mJ_per_m2": 86.9, "expansion_along_the_normal_ang": 0.02, "bonds_across_a_plane": {"Cu–Cu": {"count": 30.3, "mean_ang": 2.558}, "Cu–Pt": {"count": 5.3, "mean_ang": 2.597}, "Pt–Pt": {"count": 0.3, "mean_ang": 2.686}}}, "before_the_slip_r2SCAN": {"a_ang": 3.616, "a_over_the_host's": 1.0112, "bonds_in_the_cell": {"Cu–Cu": {"count": 362.0, "mean_ang": 2.55}, "Cu–Pt": {"count": 68.0, "mean_ang": 2.591}, "Pt–Pt": {"count": 2.0, "mean_ang": 2.692}}, "mean_bader_charges_e": {"Cu": 0.06, "Pt": -0.68}, "cell_ang": [[7.67, -4.429, 0.0], [0.0, 8.857, 0.0], [0.0, 0.0, 12.526]], "atoms_ang": ["Cu 1.262 0.743 1.083", "Cu 2.545 2.952 1.048", "Cu 3.808 0.765 1.081", "Cu 5.095 2.986 1.040", "Pt 6.388 0.744 1.046", "Cu 0.018 7.400 1.047", "Cu 1.299 5.149 1.041", "Cu 2.543 -1.506 1.068", "Cu 3.801 5.142 0.991", "Cu 5.077 -1.482 1.002", "Cu 6.399 -3.707 1.012", "Cu 0.007 2.928 1.056", "Cu 2.551 1.481 3.132", "Cu 3.797 3.653 3.131", "Cu 5.088 1.489 3.169", "Cu 6.406 3.649 3.128", "Cu 0.018 5.922 3.167", "Cu 1.285 -0.744 3.128", "Cu 2.512 5.900 3.132", "Cu 3.812 -0.712 3.127", "Pt 5.078 -2.980 3.082", "Cu 6.404 -0.713 3.155", "Cu 0.031 1.459 3.112", "Cu 1.278 3.691 3.132", "Cu 0.006 -0.056 5.179", "Cu 1.332 2.251 5.181", "Cu 2.589 -0.008 5.166", "Cu 3.840 2.214 5.221", "Cu 5.108 0.036 5.231", "Cu 6.390 2.207 5.227", "Cu 0.036 4.475 5.234", "Cu 1.287 6.646 5.220", "Cu 2.563 4.443 5.221", "Cu 3.810 -2.209 5.240", "Cu 5.101 4.382 5.241", "Pt 6.426 -2.196 5.274", "Pt 1.317 0.720 7.252", "Cu 2.597 2.995 7.299", "Cu 3.883 0.738 7.300", "Cu 5.111 2.937 7.306", "Cu 6.398 0.743 7.309", "Cu -0.015 7.335 7.298", "Cu 1.298 5.188 7.308", "Cu 2.585 -1.511 7.299", "Cu 3.836 5.166 7.311", "Cu 5.105 -1.466 7.346", "Cu 6.354 -3.744 7.330", "Cu 0.039 3.024 7.336", "Cu 2.602 1.522 9.386", "Cu 3.849 3.704 9.390", "Cu 5.118 1.483 9.381", "Cu 6.366 3.653 9.397", "Cu -0.003 5.892 9.385", "Cu 1.260 -0.798 9.383", "Cu 2.558 5.899 9.388", "Cu 3.842 -0.742 9.365", "Cu 5.068 -2.947 9.401", "Cu 6.370 -0.698 9.392", "Pt -0.033 1.502 9.450", "Cu 1.308 3.737 9.402", "Cu -0.036 -0.026 11.521", "Cu 1.282 2.256 11.528", "Pt 2.557 -0.005 11.489", "Cu 3.853 2.253 11.479", "Cu 5.126 0.002 11.441", "Cu 6.389 2.229 11.447", "Cu 0.013 4.416 11.454", "Cu 1.262 6.598 11.475", "Cu 2.564 4.424 11.471", "Cu 3.830 -2.248 11.468", "Cu 5.110 4.432 11.471", "Cu 6.358 -2.199 11.522"]}, "run_times": ["r²SCAN relaxation of the perfect crystal, in the DFT code (1 atoms): 12 s on 8 vCPUs (AMD EPYC).", "r²SCAN relaxation and single point of the perfect alloy, in the DFT code, 3 runs (72 atoms): 752 to 843 s each on 16 vCPUs (AMD EPYC).", "r²SCAN relaxation and single point of the alloy, slipped on one plane, in the DFT code, 18 runs (72 atoms): 662 to 795 s each on 16 vCPUs (AMD EPYC).", "PBEsol search for the perfect crystal's volume, in the DFT code (1 atoms): 4 s on 8 vCPUs (AMD EPYC).", "PBEsol single points on r²SCAN's structures, in the DFT code, 7 runs (72 atoms): 188 to 211 s each on 16 vCPUs (AMD EPYC).", "RPBE search for the perfect crystal's volume, in the DFT code (1 atoms): 6 s on 8 vCPUs (AMD EPYC).", "RPBE single points on r²SCAN's structures, in the DFT code, 7 runs (72 atoms): 176 to 239 s each on 16 vCPUs (AMD EPYC)."]}